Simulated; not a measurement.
{"formula": "Pt9SnSb2", "space_group": "P2/m", "property": "Mössbauer parameters", "of": {"nucleus": "119Sn"}, "method": {"name": "r²SCAN", "program": "dft", "known_error": "In our tests its isomer shifts missed 27 measured ones by 0.12 mm/s on average, and its splittings were typically a quarter off, and too large for tin(II)."}, "notes": ["The parameters are for atoms at rest. Velocities are for the γ ray of 23.87 keV. The splitting has the sign of eQVzz, for the excited level's tabulated quadrupole moment Q of −132 mb (Stone, IAEA, INDC(NDS)-0833, 2021).", "The isomer shift is against CaSnO₃ or SnO₂, from the density at the nucleus by a straight line that is fitted to the measured shifts of 27 sites. How well it ranks similar crystals hasn't been tested.", "Spin–orbit coupling is left out, which can move the gradients at and beside Pt, Sn and Sb. In our tests it moved some heavy elements' by next to nothing, and Bi's in Bi₂Se₃ by over half."], "caution": "The crystal's structure or ground state is in some doubt; see the notes after the results.", "values": {"sites": {"Sn": {"isomer_shift_mm_per_s": 1.34, "quadrupole_splitting_mm_per_s": 0.09, "Vzz_1e21_V_per_m2": -1.07, "asymmetry": 0.44, "Vzz_axis": "towards a neighbouring Pt"}}}, "structure": {"cell": {"a": 4.082, "b": 3.906, "c": 12.618, "beta": 94.13}, "sites": [["Pt", "1a", 0, 0, 0], ["Pt", "1e", 0.5, 0.5, 0], ["Pt", "1f", 0, 0.5, 0.5], ["Pt", "2m", 0.0374, 0, 0.6583], ["Pt", "2n", 0.0764, 0.5, 0.821], ["Pt", "2n", 0.4537, 0.5, 0.3361], ["Sn", "1g", 0.5, 0, 0.5], ["Sb", "2m", 0.4518, 0, 0.166]], "relaxed_in": "r²SCAN", "starting_structure": "a calculated one from the Alexandria database"}, "ground_state": {"method": "r²SCAN", "program": "dft", "energy_above_hull_meV_per_atom": 106, "magnetic_order": "none"}, "notes_on_the_results": {"notes": ["By Löwdin's projections, Sn's valence shell holds 1.42 s and 2.57 p electrons, of which the p orbital along the axis of Vzz holds 0.87 electrons, and the two across it 0.85 each on average. These counts move charge from anions to cations, so they compare only between sites with like neighbours, and to about 0.03 electron. In our tests an imbalance of under 0.2 electron followed the gradient poorly. In a few test crystals an s electron was worth about +3.6 mm/s of shift, and a p electron −0.4.", "The remaining notes are on the crystal's structure and ground state.", "Started from a learned potential's guess instead, DFT relaxes the crystal into another form, with space group P2/m and 16.86 Å³ per atom, which is 15 meV per atom lower, and which the energy above the hull doesn't count."]}, "run_times": {"this_property": ["r²SCAN single point with electric field gradients, 2 runs (12 atoms): 24 s (432 k-points) and 65 s (936 k-points) on 16 vCPUs (Intel Xeon).", "r²SCAN single point (12 atoms, 432 k-points): 12 s on 16 vCPUs (AMD EPYC).", "Together these used 27 vCPU-minutes."]}}